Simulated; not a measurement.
{"formula": "NaLiMgSi", "space_group": "F-43m", "property": "spin–orbit splittings at the band edges", "method": {"name": "r²SCAN with spin–orbit coupling", "program": "dft", "known_error": "In our tests on 11 semiconductors with no atom heavier than tellurium, r²SCAN's split-off energies were typically 5% under the measured ones (in Carrier and Wei, arXiv:cond-mat/0403409), while its gaps are usually too narrow, and its spin splittings have had only one test against measurement (Sakano et al., arXiv:1205.3005)."}, "notes": ["The bands, and so the gap, were made self-consistent with spin–orbit coupling, with no atom moved."], "caution": "The crystal's structure or ground state is in some doubt; see the notes after the results.", "values": {"r²SCAN_gap_without_the_coupling_eV": 0.35, "r²SCAN_gap_with_the_coupling_eV": 0.34, "valence_top_at": "Γ", "conduction_bottom_at": "X", "valence_split_off_energy_eV": 0.031, "valence_spin_splitting_meV": 0, "conduction_spin_splitting_meV": 0, "conduction_spin_splitting_coefficient_α_eV_Å": "under 0.05"}, "structure": {"cell": {"a": 6.619}, "sites": [["Na", "4a", 0, 0, 0], ["Li", "4c", 0.25, 0.25, 0.25], ["Mg", "4d", 0.75, 0.75, 0.75], ["Si", "4b", 0.5, 0.5, 0.5]], "relaxed_in": "r²SCAN", "starting_structure": "a calculated one from the Alexandria database"}, "ground_state": {"method": "r²SCAN", "program": "dft", "energy_above_hull_meV_per_atom": 49, "magnetic_order": "none"}, "notes_on_the_results": {"notes": ["Without the coupling, the valence edge at Γ is a threefold level. With it, the edge there is fourfold, counting spins, and a twofold level lies 31 meV lower, which is the split-off energy.", "Without the coupling, the conduction edge isn't a threefold level that lies clear of the other bands, so it gets no split-off energy.", "Spins at the valence edge: the band's two branches lie within 1 meV of each other. At Γ the level is fourfold, or nearly, so no one linear coefficient describes it.", "Spins at the conduction edge: the band's two branches lie within 1 meV of each other. Near X they have no splitting that is linear in k, or one with a coefficient under 0.05 eV Å. The fit gives about 0.005, which is too small to be resolved here.", "The remaining notes are on the crystal's structure and ground state.", "In r²SCAN, a gap as narrow as this crystal's is often half the real one, or less."]}, "run_times": {"this_property": ["r²SCAN+SOC single point with band energies (4 atoms, 6×6×6 k-mesh, with a search for the band edges over many further k-points): 15 s on 4 vCPUs (Intel Xeon)."]}}